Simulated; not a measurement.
{"formula": "Ca2Ni2Ga", "space_group": "Immm", "property": "relaxed structure and formation energy", "method": {"name": "r²SCAN", "program": "dft", "known_error": "On alloys and other crystals with few anions or none in our tests, it missed measured formation enthalpies by 0.05 eV per atom and volumes by 1.5% on average. Its competing phases and elements may have used one too. Put on one zero, their energies agreed within 0.13 meV per atom in nine of ten, but about one magnetic run in fifty ended in another state."}, "notes": ["A learned potential took the relaxation's first steps, and DFT finished it. No distortion of lower symmetry was looked for, except any that an order of spins or orbitals brings, so the crystal may be unstable against one.", "The hull is built from a list of measured and predicted phases of these elements, in the same method. Most of those were relaxed by a learned potential and then loosely by DFT, which in a few left the potential's cell as it was.", "In our tests the cohesive energies of 22 transition metals missed by 0.4 eV per atom on average, and a compound carries its elements' errors in proportion.", "The states at the Fermi level are averaged over about 0.1 eV.", "The formation energy is relative to fcc Ca, ferromagnetic fcc Ni and α-Ga."], "structure": {"cell": {"a": 4.038, "b": 5.344, "c": 8.935}, "sites": [["Ca", "4i", 0, 0, 0.3073], ["Ni", "4g", 0, 0.2436, 0], ["Ga", "2b", 0, 0.5, 0.5]], "relaxed_in": "r²SCAN", "before_relaxation": {"source": "a calculated one from the Open Quantum Materials Database", "space_group": "Immm", "cell": {"a": 4.052, "b": 5.382, "c": 8.947}, "sites": [["Ca", "4i", 0, 0, 0.3065], ["Ni", "4g", 0, 0.2486, 0], ["Ga", "2b", 0, 0.5, 0.5]]}}, "values": {"formation_energy_eV_per_atom": -0.33, "energy_above_hull_meV_per_atom": 1, "cohesive_energy_eV_per_atom": 3.59, "band_gap_eV": 0.0, "states_at_fermi_level_per_eV_per_atom": 0.46, "unenhanced_sommerfeld_coefficient_mJ_per_K2_per_mol_of_atoms": 1.09, "density_g_per_cm3": 4.6, "volume_Å3_per_atom": 19.28, "magnetic_order": "none", "dimensions_of_bonding": 3, "is_polar": false, "nearest_neighbours_Å": {"Ni–Ga": 2.4, "Ca–Ni": 2.99}, "neighbours": {"Ca": "6 Ni (4 at 2.99 and 2 at 3.04 Å), 4 Ga (2 at 3.18 and 2 at 3.41 Å) and 5 Ca (1 at 3.44 and 4 at 3.50 Å)", "Ni": "2 Ga at 2.40 Å, 2 Ni at 2.60 and 2.74 Å and 6 Ca (4 at 2.99 and 2 at 3.04 Å)", "Ga": "4 Ni at 2.40 Å and 8 Ca (4 at 3.18 and 4 at 3.41 Å) [icosahedron]"}, "lowest_mixture_of_other_formulas": [{"formula": "Ca3Ni4Ga2", "space_group": "C2/m", "share_of_atoms": 0.6, "formation_energy_eV_per_atom": -0.363, "structure_is_from": "OQMD"}, {"formula": "Ca3Ni2Ga2", "space_group": "Pbcm", "share_of_atoms": 0.233, "formation_energy_eV_per_atom": -0.414, "structure_is_by_analogy": true}, {"formula": "Ca3Ni2", "space_group": "C2/m", "share_of_atoms": 0.167, "formation_energy_eV_per_atom": -0.102, "structure_is_from": "our own calculations"}], "energy_above_that_mixture_meV_per_atom": 1}, "notes_on_the_results": {"notes": ["Another structure of this formula, one built by analogy with a form of Ca₂Pd₂Ga, in space group C2/c, lies 4 meV per atom below the crystal, which counts as a tie, and has nearly the same volume.", "The relaxed crystal is itself among the listed phases, one from OQMD.", "No lower state came from starting with parallel or opposed spins."]}, "run_times": {"relaxation_and_ground_state": ["The learned potential PET-OMat, first guess at the structure, which DFT may not use (5 atoms): 12 s on 4 vCPUs (AMD EPYC).", "r²SCAN single point, 10 runs: from 6 s (5 atoms, 320 k-points, light settings) to 18 s (10 atoms, 160 k-points, spin-polarised, light settings) on 4 vCPUs (AMD EPYC), summing to 2.2 min.", "r²SCAN single point, 2 runs (10 atoms, 240 k-points, spin-polarised, light settings): 9 to 12 s each on 16 vCPUs (AMD EPYC).", "r²SCAN relaxation (5 atoms, 432 k-points, 6 steps): 17 s on 4 vCPUs (Intel Xeon).", "r²SCAN single point with band energies (5 atoms, 576 k-points, bands at 331 k-points): 21 s on 4 vCPUs (AMD EPYC).", "Together these used 18 vCPU-minutes."]}}